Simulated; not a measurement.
{"formula": "Ca3Al2O6", "space_group": "I4/mmm", "property": "point defect", "of": {"defect": "Mg on Al's site"}, "method": {"name": "HSE06 supercell at one k-point, with the atoms held where r²SCAN left them after a search in PBEsol, and corrected for its size", "program": "VASP 6.6.1, with our DFT code for the band gap and the permittivities, and pydefect 0.10.1 for the correction", "known_error": "Only two deep acceptors' levels were checked, which were 0.06 and 0.13 eV deeper than measured; it binds localised holes less deeply than our study in r²SCAN, by up to 2 eV in the widest gaps."}, "notes": ["Charges from +1 to −1 were calculated, in a supercell of 99 atoms whose images lie 11.0 Å apart. There, at one mean-value k-point, away from Γ, VASP relaxed ten defect structures with PBEsol, and then, with r²SCAN, the best at each charge that the defect held. A relaxation stops, often at its first step in the second functional, once it is predicted to gain under 4 meV more in the first or 8 meV in the second, and that gain is counted. One that runs out of steps may have up to 50 meV left. The size correction (after Kumagai and Oba) uses a static permittivity of 12.1 to 17.3 by axis.", "Only the nearest neighbours are listed, so longer bonds may be left out.", "The remaining notes are on the crystal's structure and ground state.", "The gap in r²SCAN is typically 20 to 30% too narrow, by our tests."], "caution": "Some of these results are doubtful; see the notes after them.", "structure": {"cell": {"a": 3.655, "c": 18.892}, "sites": [["Ca", "2a", 0, 0, 0], ["Ca", "4e", 0, 0, 0.1829], ["Al", "4e", 0, 0, 0.3975], ["O", "4e", 0, 0, 0.3031], ["O", "8g", 0, 0.5, 0.0832]], "relaxed_in": "r²SCAN", "starting_structure": "a calculated one from the Open Quantum Materials Database"}, "values": {"host_band_gap_eV": 4.21, "stable_charges": [0, -1], "further_charges_may_be_stable": true, "transition_levels": [{"charges": "0/-1", "above_valence_band_eV": null, "below_conduction_band_eV": null}]}, "ground_state": {"method": "r²SCAN", "program": "our DFT code", "energy_above_hull_meV_per_atom": 42, "magnetic_order": "none"}, "notes_on_the_results": {"notes": ["VASP then ran HSE06 on two of the defect's structures and on the perfect cell, with the atoms held. Those are the states that were stable in r²SCAN or might become so, and the hybrid hasn't tested any other charge. The valence-band top is the perfect cell's highest level, moved by r²SCAN's step from its k-point to the true top, and the gap of 4.2 eV is HSE06's by our DFT code.", "As the Fermi level rises through the gap, the defect's charge goes from 0 to −1. (0/−1) isn't settled: at a charge of 0, the study in r²SCAN, with self-interaction taken out, traps its hole, and the hybrid binds it less than that study does, and by under 0.6 eV if at all, on a structure from that study. It isn't known whether the defect can turn positive.", "Counting from the valence-band top, the study from r²SCAN's energies, in the same gap, has (0/−1) at 0.60 eV. That study's energy at a charge of 0 isn't plain r²SCAN's, whose self-interaction tends to spread a carrier. The trapped hole's energy is taken from its orbital, as calculated in the same structure without that carrier.", "At a charge of −1, it has 5 O at 1.94 to 1.97 Å, where Al had 5 O at 1.78 to 1.86 Å.", "With self-interaction taken out, the study in r²SCAN traps a hole 0.60 eV from the valence-band top, at a charge of 0. Methods can differ by half an eV or more on such a carrier, even on one structure.", "These further numbers aren't settled. A state at a charge of 0 isn't counted, since a carrier is bound less than in r²SCAN with its self-interaction taken out. If it is counted, then by HSE06's own states, at 0 and −1, (0/−1) lies 0.13 eV above the valence-band top. The energy of so spread a hole depends on the cell. At its one k-point, the perfect crystal's highest filled level lies 0.24 eV below the valence-band top, and the hole gains up to 0.12 eV by exchange with itself.", "No starting structure put a second hole into the first one's distortion, so a state with two may lie lower than any here, which would deepen its level or add one.", "HSE06 often makes so wide a gap too narrow, by a few tenths of an eV or, in the widest, by over 2 eV, so levels may lie further from one edge or both than is given, and one just inside the true gap may be missed."]}, "run_times": {"this_property": ["Our DFT code, r²SCAN single point (11 atoms, 100 k-points): 6 s on 4 vCPUs (Intel Xeon Platinum 8488C).", "Our DFT code, HSE06 single point with band energies (11 atoms, 49 k-points, bands at 1 k-point): 10 s on 16 vCPUs (AMD EPYC).", "Our DFT code, r²SCAN single point with band energies (11 atoms, 144 k-points, bands at 4 k-points): 5 s on 4 vCPUs (Intel Xeon 6975P-C).", "Our DFT code, r²SCAN DFPT Γ-point phonons, permittivity and Born charges with their ground state (11 atoms, 100 k-points, further k-points of its own for the field's response): 15 s on 16 vCPUs (AMD EPYC).", "pydefect, finite-size charge corrections, 17 runs: 2 to 4 s each on 4 vCPUs, summing to 41 s.", "Its runs, timed or not, include those on the perfect crystal, and the semilocal search for the defect's structures."]}}